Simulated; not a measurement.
{"formula": "HgSbAs", "space_group": "P3m1", "property": "Bader charges", "method": {"name": "r²SCAN+rVV10, with Bader's analysis of the density", "program": "our DFT code", "known_error": "In our tests on over 100 crystals, our DFT code's and VASP's mean charges of an element differed by 0.01 e in the median, and by about 0.3 e at most, in perchlorates, where our DFT code's match a calculation with all the electrons."}, "notes": ["A Bader charge is not an oxidation state: in a salt it's usually smaller, and in an alloy it also counts how the atoms share the space.", "Our own script averages the atoms' charges, and gives any maximum of the density on a bond between two like atoms of a non-metal or metalloid to those atoms.", "Electrons between the atoms, as in an electride, count as an atom's unless the density has a maximum there.", "The values leave out spin–orbit coupling."], "values": {"mean_charges_e": {"Hg": -0.04, "Sb": 0.4, "As": -0.36}, "mean_basin_volumes_Å3": {"Hg": 27.3, "Sb": 25.8, "As": 23.9}}, "structure": {"cell": {"a": 3.986, "c": 5.601}, "sites": [["Hg", "1a", 0, 0, 0], ["Sb", "1b", "1/3", "2/3", 0.383], ["As", "1c", "2/3", "1/3", 0.6501]], "relaxed_in": "r²SCAN+rVV10", "starting_structure": "a calculated one from the Alexandria database"}, "ground_state": {"method": "r²SCAN+rVV10", "program": "our DFT code", "energy_above_hull_meV_per_atom": 59, "magnetic_order": "none"}, "run_times": {"this_property": ["Our DFT code, r²SCAN+rVV10 single point with Bader charges (3 atoms, 3,468 k-points): 30 s on 4 vCPUs (AMD EPYC)."]}}